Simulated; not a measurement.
{"formula": "BaCaPa2O7", "space_group": "I-4m2", "property": "band gap", "method": {"name": "HSE06, without phonons or spin–orbit coupling, but for the values that name the coupling", "program": "dft", "known_error": "In our three tests on gaps that end in an empty f level, HSE06 without spin–orbit coupling lay 0 to 1.1 eV above the measured optical gap."}, "notes": ["The change that spin–orbit coupling makes to the gap is from HSE06 made self-consistent with it.", "Coordinates of k are in the reciprocal axes of the conventional cell.", "The remaining notes are on the crystal's structure and ground state.", "Few compounds of Pa have been made, so a missing competing phase is likelier than usual."], "values": {"band_gap_eV": 5.05, "gap_type": "direct", "valence_top_at": "Γ", "conduction_bottom_at": "Γ", "least_direct_gap_eV": 5.05, "band_gap_with_spin_orbit_eV": 4.62, "gap_type_with_spin_orbit": "indirect, but nearly direct", "least_direct_gap_with_spin_orbit_eV": 4.65}, "structure": {"cell": {"a": 4.378, "c": 20.247}, "sites": [["Ba", "2a", 0, 0, 0], ["Ca", "2c", 0, 0.5, 0.25], ["Pa", "4e", 0, 0, 0.3897], ["O", "2b", 0, 0, 0.5], ["O", "4e", 0, 0, 0.2894], ["O", "4f", 0, 0.5, 0.1107], ["O", "4f", 0, 0.5, 0.5898]], "relaxed_in": "r²SCAN", "starting_structure": "a calculated one from the Alexandria database"}, "ground_state": {"method": "r²SCAN", "program": "dft", "energy_above_hull_meV_per_atom": 98, "band_gap_eV": 3.56, "band_gap_with_spin_orbit_eV": 3.08, "magnetic_order": "none"}, "notes_on_the_results": {"notes": ["The valence bands are as high at the zone-boundary point k = (0, 0, 1), to within 0.01 eV."]}, "run_times": {"this_property": ["HSE06 single point with band energies, 2 runs (11 atoms, 25 k-points): 39 s (bands at 3 k-points) and 53 s (bands at 5 k-points) on 16 vCPUs (Intel Xeon).", "HSE06+SOC single point with band energies (11 atoms, 25 k-points, bands at 3 k-points): 2.6 min on 16 vCPUs (Intel Xeon).", "Together these used 66 vCPU-minutes."]}}